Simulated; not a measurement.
{"formula": "CaLa2Co", "space_group": "R3m", "property": "plasma frequency and Fermi velocity", "method": {"name": "r²SCAN", "program": "The DFT code and BoltzTraP2 26.3.1", "known_error": "In our tests on 28 metals, its plasma frequencies missed the measured ones by 13% in the median and were mostly too high, most of all in the magnets Fe and FeSn, at 1.7 and 2.6 times the measured."}, "notes": ["BoltzTraP2 interpolated the bands from 612 irreducible k-points. The sums over the Fermi surface are at 300 K, without spin–orbit coupling. The plasma frequency is Drude's, unscreened. All electrons are taken to have one mean free path λ, which isn't calculated. Correlations that make electrons heavier are left out.", "These are the figures of the magnetic order that is given, and can change much with that order.", "The remaining notes are on the crystal's structure and ground state.", "r²SCAN puts the magnetic metals Cr, Fe and Co too low in energy beside many of their compounds, so one that has been made can seem unstable, most of all where that element is among its competing phases."], "values": {"plasma_frequency_eV": 1.99, "rms_fermi_velocity_1e5_m_per_s": 2.52, "resistivity_times_mean_free_path_1e-16_ohm_m2": 35.5, "lowest_plasma_frequency_eV": 1.84, "highest_plasma_frequency_eV": 2.06, "resistivity_times_mean_free_path_along_best_axis_1e-16_ohm_m2": 34.9, "resistivity_times_mean_free_path_along_worst_axis_1e-16_ohm_m2": 36.8}, "structure": {"cell": {"a": 4.013, "c": 29.563}, "sites": [["Ca", "3a", 0, 0, 0], ["La", "3a", 0, 0, 0.219], ["La", "3a", 0, 0, 0.4511], ["Co", "3a", 0, 0, 0.836]], "relaxed_in": "r²SCAN", "starting_structure": "a calculated one from the Alexandria database"}, "ground_state": {"method": "r²SCAN", "program": "dft", "energy_above_hull_meV_per_atom": null, "magnetic_order": "antiferromagnetic", "kind_of_order_is_decided_in_this_method": false}, "notes_on_the_results": {"notes": ["The plasma frequency is 2.06 eV in the ab plane and 1.84 along c, with a root mean square of 1.99. On their own k-mesh, these sums have 0.82 states per eV and atom at the Fermi level.", "The resistivity times λ is 34.9 × 10⁻¹⁶ Ω m² in the ab plane and 36.8 along c, with a harmonic mean of 35.5.", "The remaining notes are on the crystal's structure and ground state.", "The magnetic order is undecided, since the lowest states are too close to rank with confidence. Each spin is spread over several atoms or lies between them. The spin density's absolute value adds up to 1.04 μB per formula unit, and the moments within atomic spheres, without their signs, to 0.13. The state that counts as parallel spins has a net moment of 0.36 μB per formula unit, though part of that state's own spin density is opposed, so that its absolute value adds up to 1.03. DFT often gives a metal weak moments that the real one lacks, so this one's may not be real."]}, "run_times": {"this_property": ["r²SCAN single point with band energies, 6 runs (8 atoms, 1,323 k-points, spin-polarised): from 7.9 min (bands at 240 k-points) to 18 min (bands at 320 k-points) on 4 vCPUs (Intel Xeon), summing to 70 min.", "r²SCAN single point with band energies (8 atoms, 1,323 k-points, bands at 612 k-points, spin-polarised): 4.2 min on 16 vCPUs (Intel Xeon).", "BoltzTraP2, band interpolation and Boltzmann transport, 4 runs (8 atoms, 14 bands): from 4 s (240 irreducible k-points) to 10 s (612 irreducible k-points) on 4 vCPUs (AMD EPYC), summing to 27 s.", "Together these used 5.8 vCPU-hours."]}}